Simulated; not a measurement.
{"formula": "La2Te", "space_group": "I4/mmm", "property": "surface energy and work function", "of": {"face": "(1 0 3)", "termination": "half a plane of La, with Te at 0.31 Å beneath it as cut"}, "method": {"name": "r²SCAN+rVV10 on a slab", "program": "dft", "known_error": "In our r²SCAN tests, work functions were 0.2 eV too low on average and up to 0.7 (37 faces of 16 crystals), and five elements' mean surface energies within 21% of measurement; compounds' are untested."}, "notes": ["The surface stress is rough: in our test on one face of a metal, it went from 0.8 to 1.9 N/m with the mesh and the thickness.", "The cut leaves half of one plane on each side, and a face that ends in a whole plane can have very different values.", "The cut breaks 15.3 La–La (3.24 to 4.14 Å) and 15.3 La–Te (3.32 to 3.40 Å) bonds per nm², for the two new faces together.", "The slab is bare and stoichiometric. A learned potential (PET-OMat) chose its cut and starting positions, from which r²SCAN+rVV10 relaxed it. A reconstruction may have been missed, and no other thickness was tried.", "The values leave out spin–orbit coupling."], "structure": {"cell": {"a": 4.581, "c": 18.156}, "sites": [["La", "4c", 0, 0.5, 0], ["La", "4e", 0, 0, 0.1791], ["Te", "4e", 0, 0, 0.3617]], "relaxed_in": "r²SCAN+rVV10", "starting_structure": "a calculated one from the Alexandria database", "slab": {"atoms": 36, "thickness_A": 11.0, "surface_cell": {"a": 4.58, "b": 22.77, "gamma": 90.0}}}, "values": {"surface_energy_J_per_m2": 0.99, "work_function_eV": 3.3, "tensile_surface_stress_averaged_over_directions_N_per_m": 1.2, "outer_atoms_move_out_from_slab_middle_A": {"La": -0.13}}, "ground_state": {"method": "r²SCAN+rVV10", "program": "dft", "energy_above_hull_meV_per_atom": 0, "magnetic_order": "none"}, "notes_on_the_results": {"notes": ["Another cut of this face gives 0.99 J/m², as the mean of its two sides."]}, "run_times": {"this_property": ["The learned potential PET-OMat, first guess at the structure, which DFT may not use (6 atoms): 8 s on 4 vCPUs (Intel Xeon).", "The learned potential PET-OMat, screening and relaxations of candidate slabs, 3 runs (at most 96 atoms): from 28 s (1 face) to 1.9 min (12 faces) on 16 vCPUs (AMD EPYC), summing to 3.0 min.", "r²SCAN+rVV10 relaxation in a fixed cell, 2 runs (cell with vacuum): 43 s (12 atoms, 64 k-points, 5 steps) and 4.2 min (18 atoms, 32 k-points, 6 steps) on 4 vCPUs (AMD EPYC).", "r²SCAN+rVV10 relaxation in a fixed cell, 4 runs (cell with vacuum): from 2.5 min (18 atoms, 32 k-points, 5 steps) to 3.6 min (36 atoms, 16 k-points, 6 steps) on 16 vCPUs (Intel Xeon), summing to 12 min.", "r²SCAN+rVV10 single point, 5 runs: from 52 s (12 atoms, 144 k-points, cell with vacuum) to 6.4 min (18 atoms, 72 k-points, cell with vacuum) on 4 vCPUs, summing to 15 min.", "r²SCAN+rVV10 single point, 6 runs: from 38 s (12 atoms, 648 k-points) to 2.6 min (36 atoms, 36 k-points, cell with vacuum) on 16 vCPUs (Intel Xeon), summing to 7.7 min.", "Together these used 7.5 vCPU-hours.", "These runs were for 6 cuts of its faces together."]}}